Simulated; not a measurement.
{"formula": "AlN", "crystal": "AlN", "space_group": "P6_3mc", "property": "how much a point defect lowers the lattice thermal conductivity", "of": {"defect": "Ce on Al's site", "site": "2b (0.3333, 0.6667, 0.0017)", "charge": 1, "unpaired_electrons": 0, "guest's_distance_from_that_site_in_r²SCAN_Å": 0.06, "masses_amu": {"Ce": 140.1, "Al": 27.0}, "1e20_per_cm3_as_percent_of_the_atoms": 0.1}, "series": ["Defects on Al's site in AlN, at a charge of +1, as scatterers of heat", "Ce on Al's site in AlN, at each charge, as a scatterer of heat", "Ce on Al's site in different crystals, at a charge of +1, as a scatterer of heat"], "method": {"programs": "VASP 6.6.1 for the forces, phono3py 4.13 for three-phonon scattering and the Boltzmann equation, FourPhonon 1.3 for four-phonon scattering, and our own scripts for the sum over the three lowest branches, isotope scattering (by Tamura's formula), relaxations, force constants and T-matrix", "steps": ["The defect's spin and starting structure were taken from a separate search of ours in VASP, among several structures. By that search's energies in r²SCAN, set against HSE06's band edges, this is its stable charge for Fermi levels from 0 to 2.94 eV above the valence-band top, in a gap of 5.6 eV.", "It was relaxed in r²SCAN in supercells of 72 and 192 sites, and from r²SCAN's structure in HSE06 and in PBEsol in 72, each at that method's own lattice constants, in a uniform background charge. Since one k-point can distort a defect in the small supercell, r²SCAN relaxed it there with 3 symmetric ones, and the force that one alone then leaves was taken out of the other two methods' relaxations. Its distances and stretching constants are given for the large supercell in r²SCAN, and for the small one in the other two.", "In each of those, force constants were calculated for the guest and its first neighbours, and for any far-moved or spin-bearing atoms and their neighbours, by moves of ±0.02 Å, with symmetry used for equivalent atoms. In r²SCAN's small supercell that was done for the nearest 18 atoms, out to about the second neighbours, and every method takes the outer ones' part from there. HSE06 and PBEsol take the change from the small supercell to the large one from r²SCAN. Further out, to about 9 Å, the change in the force constants comes from the defect's strain and the pure crystal's third-order constants.", "Each phonon's rate of scattering is the T-matrix's, which holds to all orders for one defect in an endless crystal (after Mingo and others, 2010). It's averaged over the defect's orientations, multiplied by the concentration, and added to the phonon's other rates. A rate that is given for a frequency is a weighted mean over the phonons within about 12% of it, each scaled to it as the fourth power (or within about 20% and as the square, for the pure crystal's). So near a sharp resonance it can be far from the rate at that very frequency. Mass and bonds interfere, so their separate parts don't add up to the whole. A resonance here is a frequency at which one scattering channel's phase shift rises through an odd multiple of π/2, where that channel scatters as strongly as it can. It may be sharp or very broad, and is counted only if the shift goes on by at least 0.1π before it falls back. The shifts are found with the crystal's spectrum smoothed over about 0.2% of its highest frequency, so a resonance that needs a sharper feature of that spectrum, such as a flat band's edge, isn't counted. In 200 tests on coarser grids of frequencies and wavevectors, 96% gave the same result within 3%. In the others the lowest resonance moved by up to 60%, or was found on only one grid.", "The pure crystal was relaxed in each method, at 0 K and with no thermal expansion. HSE06's was relaxed in r²SCAN with the hybrid's change in the forces and stress added, as found in a supercell of 72 atoms.", "Its harmonic force constants come from moving each atom by ±0.02 Å, in r²SCAN in a supercell of 192 atoms. HSE06's and PBEsol's are those, plus the method's own difference from r²SCAN in 72 atoms. Each supercell has one k-point, away from Γ, and a cutoff of 420 eV. The dipoles' long-range part has VASP's Born charges in PBEsol, and the electronic permittivity in r²SCAN from our DFT code. It's multiplied by 1.01 in HSE06 and 0.92 in PBEsol, as fitted to their distant force constants.", "Its third- and fourth-order constants were fitted to the forces in small, randomly shaken supercells, in r²SCAN and in PBEsol. HSE06 has no fit of its own. It takes r²SCAN's, with the third order multiplied by 0.99, the ratio of the two methods' cubic forces in one shaken supercell.", "The conductivity is the lattice's alone, with three-phonon, four-phonon and natural isotope scattering, and is a mean over directions unless one is named. Relaxation times were summed over a mesh of 10,625 wavevectors, except in the three lowest branches, which our own script summed over 6,000 distinct ones that crowd towards Γ. There the three- and four-phonon rates are interpolated, with the three-phonon ones near Γ calculated on meshes two and four times as fine. For longer waves than were calculated, both are taken to fall as the square of the frequency. What the full solution of the Boltzmann equation adds to the relaxation times' result was taken from a mesh of 2,025 wavevectors, and the tunnelling between branches was added."], "known_error": "This method missed our pass mark against measurements at 300 K. For 11 impurities that give few free carriers, r²SCAN's added thermal resistivity is typically off by a factor of 1.6, either way, where the mark was 1.5. The worst three are off by 2.5 to 3, and the conductivity itself typically by 22%. Of 21 pairs of their samples that differ clearly, 15 are in the right order. A twelfth impurity gave no result. It's much worse for dopants that give free carriers. For five in Si, 3C-SiC and GaN, the measured added resistivity is typically four times r²SCAN's, and can be far more, probably because the carriers' own scattering is left out. So these values aren't those of a crystal with that many free carriers. The change in the force constants is cut off beyond the nearest atoms, in every method alike. Against r²SCAN's own forces for a frozen sound wave, on ten dopants, that put the bonds' part of the scattering off by about 10% in the middle of the acoustic band, and by a typical factor of 1.5 (2.7 at worst) at the lowest frequencies tested, either way. Against published calculations of 12 defects, r²SCAN's added resistivity is within 40% for nine. For three shallow dopants it's about two to four times smaller than theirs, which we haven't explained."}, "results": {"r²SCAN": {"mean_conductivity_at_300_K_without_free_carriers_W_per_m_K": {"pure": 339, "1e17 per cm³": 334, "1e18 per cm³": 311, "1e19 per cm³": 240, "1e20 per cm³": 108, "1e21 per cm³": 26.9}, "defects_per_cm3_that_lower_it_by": {"a tenth": 1.4e+18, "half": 3.6e+19}, "with_1e20_defects_per_cm3": {"fall_at_300_K_percent": 68, "added_thermal_resistivity_at_300_K_m_K_per_kW": 6.3, "conductivity_at_300_K_with_part_of_the_scattering_W_per_m_K": {"the change of mass alone": 128, "the change of the bonds alone": 133}, "other_conductivities_W_per_m_K": {"across c, at 300 K": {"pure": 347, "with_defects": 107}, "along c, at 300 K": {"pure": 324, "with_defects": 109}, "at 200 K": {"pure": 724, "with_defects": 131}, "at 400 K": {"pure": 219, "with_defects": 90.3}, "at 600 K": {"pure": 129, "with_defects": 67.9}, "with boundaries that limit free paths to 20 nm, at 300 K": {"pure": 36.8, "with_defects": 28.2}, "with boundaries that limit free paths to 100 nm, at 300 K": {"pure": 103, "with_defects": 56.4}, "with boundaries that limit free paths to 1000 nm, at 300 K": {"pure": 227, "with_defects": 81.1}}, "below_which_half_of_the_heat_is_carried_by_relaxation_times_at_300_K": {"frequency_THz": {"pure": 5.4}, "free_path_nm": {"pure": 280}}, "mean_scattering_rates_of_phonons_at_300_K_per_ns": {"2 THz": {"by_the_defects": 25, "by_their_mass_alone": 3.1, "by_their_bonds_alone": 2.3, "in_the_pure_crystal": 3.2}, "3 THz": {"by_the_defects": 560, "by_their_mass_alone": 33, "by_their_bonds_alone": 19, "in_the_pure_crystal": 7.0}, "4 THz": {"by_the_defects": 97, "by_their_mass_alone": 340, "by_their_bonds_alone": 170, "in_the_pure_crystal": 13}, "6 THz": {"by_the_defects": 76, "by_their_mass_alone": 120, "by_their_bonds_alone": 170, "in_the_pure_crystal": 32}, "8 THz": {"by_the_defects": 110, "by_their_mass_alone": 58, "by_their_bonds_alone": 100, "in_the_pure_crystal": 63}, "12 THz": {"by_the_defects": 94, "by_their_mass_alone": 72, "by_their_bonds_alone": 47, "in_the_pure_crystal": 150}}}, "lowest_resonance": {"frequency_THz": 2.7}, "the_guest's_neighbours": [{"to": "3 N", "distance_Å": 2.16, "stretching_constant_eV_per_Å2": 10.4}, {"to": "1 N", "distance_Å": 2.21, "stretching_constant_eV_per_Å2": 8.3}], "Al's_neighbours_in_the_pure_crystal": [{"to": "3 N", "distance_Å": 1.89, "stretching_constant_eV_per_Å2": 9.0}, {"to": "1 N", "distance_Å": 1.9, "stretching_constant_eV_per_Å2": 8.2}], "principal_stiffnesses_against_moving_that_atom_alone_eV_per_Å2": {"Ce": [20.1, 21.7, 21.7], "Al in the pure crystal": [20.8, 23.0, 23.0]}}, "HSE06": {"mean_conductivity_at_300_K_without_free_carriers_W_per_m_K": {"pure": 334, "1e17 per cm³": 330, "1e18 per cm³": 308, "1e19 per cm³": 238, "1e20 per cm³": 107, "1e21 per cm³": 27.2}, "defects_per_cm3_that_lower_it_by": {"a tenth": 1.5e+18, "half": 3.6e+19}, "with_1e20_defects_per_cm3": {"fall_at_300_K_percent": 68, "added_thermal_resistivity_at_300_K_m_K_per_kW": 6.3, "conductivity_at_300_K_with_part_of_the_scattering_W_per_m_K": {"the change of mass alone": 127, "the change of the bonds alone": 138}, "other_conductivities_W_per_m_K": {"across c, at 300 K": {"pure": 342, "with_defects": 106}, "along c, at 300 K": {"pure": 320, "with_defects": 109}, "at 200 K": {"pure": 712, "with_defects": 132}, "at 400 K": {"pure": 216, "with_defects": 90.0}, "at 600 K": {"pure": 127, "with_defects": 67.6}, "with boundaries that limit free paths to 20 nm, at 300 K": {"pure": 36.8, "with_defects": 28.1}, "with boundaries that limit free paths to 100 nm, at 300 K": {"pure": 102, "with_defects": 56.0}, "with boundaries that limit free paths to 1000 nm, at 300 K": {"pure": 224, "with_defects": 80.4}}, "below_which_half_of_the_heat_is_carried_by_relaxation_times_at_300_K": {"frequency_THz": {"pure": 5.3}, "free_path_nm": {"pure": 280}}, "mean_scattering_rates_of_phonons_at_300_K_per_ns": {"2 THz": {"by_the_defects": 18, "by_their_mass_alone": 3.2, "by_their_bonds_alone": 1.9, "in_the_pure_crystal": 3.3}, "3 THz": {"by_the_defects": 730, "by_their_mass_alone": 35, "by_their_bonds_alone": 14, "in_the_pure_crystal": 7.1}, "4 THz": {"by_the_defects": 110, "by_their_mass_alone": 350, "by_their_bonds_alone": 110, "in_the_pure_crystal": 14}, "6 THz": {"by_the_defects": 78, "by_their_mass_alone": 110, "by_their_bonds_alone": 180, "in_the_pure_crystal": 32}, "8 THz": {"by_the_defects": 110, "by_their_mass_alone": 59, "by_their_bonds_alone": 100, "in_the_pure_crystal": 65}, "12 THz": {"by_the_defects": 93, "by_their_mass_alone": 72, "by_their_bonds_alone": 45, "in_the_pure_crystal": 150}}}, "lowest_resonance": {"frequency_THz": 2.8}, "the_guest's_neighbours": [{"to": "3 N", "distance_Å": 2.13, "stretching_constant_eV_per_Å2": 11.0}, {"to": "1 N", "distance_Å": 2.2, "stretching_constant_eV_per_Å2": 8.0}], "Al's_neighbours_in_the_pure_crystal": [{"to": "3 N", "distance_Å": 1.89, "stretching_constant_eV_per_Å2": 8.8}, {"to": "1 N", "distance_Å": 1.9, "stretching_constant_eV_per_Å2": 7.9}], "principal_stiffnesses_against_moving_that_atom_alone_eV_per_Å2": {"Ce": [20.4, 22.7, 22.7], "Al in the pure crystal": [20.6, 22.8, 22.8]}}, "PBEsol": {"mean_conductivity_at_300_K_without_free_carriers_W_per_m_K": {"pure": 308, "1e17 per cm³": 304, "1e18 per cm³": 284, "1e19 per cm³": 221, "1e20 per cm³": 99.5, "1e21 per cm³": 24.7}, "defects_per_cm3_that_lower_it_by": {"a tenth": 1.5e+18, "half": 3.7e+19}, "with_1e20_defects_per_cm3": {"fall_at_300_K_percent": 68, "added_thermal_resistivity_at_300_K_m_K_per_kW": 6.8, "conductivity_at_300_K_with_part_of_the_scattering_W_per_m_K": {"the change of mass alone": 118, "the change of the bonds alone": 119}, "other_conductivities_W_per_m_K": {"across c, at 300 K": {"pure": 314, "with_defects": 97.9}, "along c, at 300 K": {"pure": 297, "with_defects": 103}, "at 200 K": {"pure": 644, "with_defects": 120}, "at 400 K": {"pure": 201, "with_defects": 83.6}, "at 600 K": {"pure": 118, "with_defects": 62.9}, "with boundaries that limit free paths to 20 nm, at 300 K": {"pure": 35.5, "with_defects": 27.3}, "with boundaries that limit free paths to 100 nm, at 300 K": {"pure": 97.6, "with_defects": 54.2}, "with boundaries that limit free paths to 1000 nm, at 300 K": {"pure": 211, "with_defects": 77.1}}, "below_which_half_of_the_heat_is_carried_by_relaxation_times_at_300_K": {"frequency_THz": {"pure": 5.2}, "free_path_nm": {"pure": 260}}, "mean_scattering_rates_of_phonons_at_300_K_per_ns": {"2 THz": {"by_the_defects": 61, "by_their_mass_alone": 3.8, "by_their_bonds_alone": 3.5, "in_the_pure_crystal": 3.7}, "3 THz": {"by_the_defects": 310, "by_their_mass_alone": 46, "by_their_bonds_alone": 37, "in_the_pure_crystal": 7.8}, "4 THz": {"by_the_defects": 78, "by_their_mass_alone": 390, "by_their_bonds_alone": 300, "in_the_pure_crystal": 15}, "6 THz": {"by_the_defects": 77, "by_their_mass_alone": 90, "by_their_bonds_alone": 120, "in_the_pure_crystal": 36}, "8 THz": {"by_the_defects": 110, "by_their_mass_alone": 65, "by_their_bonds_alone": 100, "in_the_pure_crystal": 70}, "12 THz": {"by_the_defects": 84, "by_their_mass_alone": 68, "by_their_bonds_alone": 41, "in_the_pure_crystal": 180}}}, "lowest_resonance": {"frequency_THz": 2.4}, "the_guest's_neighbours": [{"to": "3 N", "distance_Å": 2.14, "stretching_constant_eV_per_Å2": 10.6}, {"to": "1 N", "distance_Å": 2.22, "stretching_constant_eV_per_Å2": 7.7}], "Al's_neighbours_in_the_pure_crystal": [{"to": "3 N", "distance_Å": 1.89, "stretching_constant_eV_per_Å2": 8.8}, {"to": "1 N", "distance_Å": 1.9, "stretching_constant_eV_per_Å2": 7.9}], "principal_stiffnesses_against_moving_that_atom_alone_eV_per_Å2": {"Ce": [18.8, 20.8, 20.8], "Al in the pure crystal": [19.6, 21.8, 21.8]}}}, "agreement": "At 300 K, 1e20 of these defects per cm³ lower the mean conductivity by 68% in r²SCAN, 68% in HSE06 and 68% in PBEsol. So the methods agree closely on the added resistivity, whose largest value is 1.08 times the smallest. Beside that of the Al that it replaces, the guest's mean stiffness is 5% lower in r²SCAN, the same in HSE06 and 5% lower in PBEsol. In every method the changes of mass and of the bonds scatter about equally. The lowest resonance is at 2.7 THz in r²SCAN, 2.8 THz in HSE06 and 2.4 THz in PBEsol.", "structure": {"host": {"cell_in_Å": {"r²SCAN": {"a": 3.105, "c": 4.976}, "HSE06": {"a": 3.104, "c": 4.975}, "PBEsol": {"a": 3.113, "c": 4.982}}, "sites_in_r²SCAN": [["Al", "2b", 0.3333, 0.6667, 0.0017], ["N", "2b", 0.3333, 0.6667, 0.3833]], "starting_structure": "a measured one from the Crystallography Open Database"}, "the_guest's_place_in_r²SCAN_as_fractions_of_the_cell": [0.333, 0.666, 0.991], "nearby_atoms_in_r²SCAN_in_Å_from_the_guest_with_x_along_a_and_y_in_the_plane_of_a_and_b": [["Ce", 0.0, 0.0, 0.0], ["N", 1.79, -1.03, -0.64], ["N", 0.0, 2.06, -0.64], ["N", -1.78, -1.03, -0.64], ["N", 0.0, 0.0, 2.21], ["N", 0.0, 0.0, -2.92], ["Al", 1.63, -0.94, -2.52], ["Al", 0.0, 1.88, -2.52], ["Al", -1.63, -0.94, -2.52], ["Al", -1.61, -2.76, 0.05], ["Al", -1.59, 2.78, 0.05], ["Al", 1.61, -2.76, 0.05], ["Al", 3.2, -0.01, 0.05], ["Al", 1.59, 2.77, 0.05], ["Al", -3.19, -0.01, 0.05], ["Al", 1.59, -0.92, 2.64], ["Al", 0.0, 1.84, 2.64], ["Al", -1.59, -0.92, 2.64]]}, "notes": {"on all the methods": ["These values are for this defect alone, spread at random, with no clusters or precipitates. The higher concentrations may be far more than the crystal can dissolve.", "A charged defect comes with free carriers or with other defects that balance its charge, and their own scattering is left out, as is any heat that carriers conduct. For a shallow dopant, the free carriers can scatter more than the dopant does.", "The charge's pull on the ions is included only within the supercell. In 16 tests in r²SCAN, carrying it on to 11 Å by Coulomb's law typically raised the added resistivity by about 10% (from −4 to +21%), so it's probably a little low here, unless other charges screen that pull. The rates at the lowest frequencies typically rose by half, and at most nearly threefold, while some others fell. In 56 more tests it moved the lowest resonance by over 10% in about a tenth, and at most by a factor of two.", "Spin–orbit coupling is left out.", "In r²SCAN, the added resistivity at 1e20 per cm³ changes by 1.9% without the finest mesh of wavevectors, by relaxation times, and by 1.3% if the second neighbours' own force constants come from the strain alone.", "The pure crystal's own force constants and scattering rates were calculated once beforehand, in 203 core-hours, which the runs below leave out.", "VASP prints its BRMIX warning once in a charged cell's first, rough run, since that starts from neutral atoms' density. That one is harmless."]}, "run_times": ["r²SCAN relaxation in VASP, 3 runs (72 to 192 atoms): 776 to 2,276 s each on 32 vCPUs (AMD EPYC).", "r²SCAN relaxation in VASP (72 atoms): 130 s on 16 vCPUs (AMD EPYC).", "r²SCAN force constants in VASP (72 atoms): 1,512 s on 16 vCPUs (AMD EPYC).", "the change in the force constants, and the supercell's stability, 4 runs: 1 to 2 s each on 4 vCPUs (AMD EPYC).", "r²SCAN force constants in VASP, 2 runs (192 atoms): 3,692 to 4,099 s each on 32 vCPUs (AMD EPYC, Intel Xeon).", "the T-matrix, and the Boltzmann equation in phono3py, 3 runs: 245 to 380 s each on 16 vCPUs (AMD EPYC).", "the scattering's phase shifts, for any resonances, 3 runs: 60 to 107 s each on 16 vCPUs (AMD EPYC, Intel Xeon).", "HSE06 relaxation in VASP (72 atoms): 551 s on 16 vCPUs (AMD EPYC).", "HSE06 force constants in VASP (72 atoms): 2,162 s on 16 vCPUs (AMD EPYC).", "PBEsol relaxation in VASP (72 atoms): 346 s on 16 vCPUs (AMD EPYC).", "PBEsol force constants in VASP (72 atoms): 644 s on 16 vCPUs (Intel Xeon)."]}